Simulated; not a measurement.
{"formula": "Na4CaU3N8", "space_group": "R-3m", "property": "relaxed structure and formation energy", "method": {"name": "r²SCAN", "program": "dft", "known_error": "On compounds of Pa to Cm in our tests, with or without rVV10, it missed over 50 measured formation enthalpies by 0.07 to 0.08 eV per atom and 147 volumes by 2.2% on average. Its competing phases and elements may have used any of our builds. Put on one zero, their energies agreed within 0.13 meV per atom in nine of ten, but about one magnetic run in fifty ended in another state."}, "notes": ["A learned potential took the relaxation's first steps, and DFT finished it. No distortion of lower symmetry was looked for, except any that an order of spins or orbitals brings, so the crystal may be unstable against one.", "The values with spin–orbit coupling rest on a further run, with no atom moved. All the others leave it out. With Pa to Cm we haven't tested the coupling's effect on the formation energy against measurement, and it can differ much between functionals and between programs.", "The hull is built from a list of measured and predicted phases of these elements, in the same method. Most of those were relaxed by a learned potential and then loosely by DFT, which in a few left the potential's cell as it was.", "In our tests the cohesive energies of Th to Cm missed by up to 1 eV per atom.", "A label such as Na1 counts that element's sites, in the structure's order.", "The formation energy is relative to bcc Na, fcc Ca, α-U and N₂ molecules.", "Our list of phases has no other structure of this formula, so none was compared.", "In our tests against measurement, r²SCAN bound U₂N₃ too strongly, by 0.12 to 0.15 eV per atom, though it had UN's formation energy right.", "Uranium has no stable isotope, so this crystal is radioactive.", "The gap in r²SCAN is typically 20 to 30% too narrow, by our tests.", "With spin–orbit coupling a gap in r²SCAN is usually too narrow, so it needn't be nearer the real one than the gap without."], "caution": "Some of these results are doubtful; see the notes after them.", "structure": {"cell": {"a": 6.961, "c": 16.728}, "sites": [["Na", "3a", 0, 0, 0], ["Na", "9e", 0.5, 0, 0], ["Ca", "3b", 0, 0, 0.5], ["U", "9d", 0.5, 0, 0.5], ["N", "6c", 0, 0, 0.2312], ["N", "18h", 0.1491, 0.8509, 0.106]], "relaxed_in": "r²SCAN", "before_relaxation": {"source": "a calculated one from the Alexandria database", "space_group": "R-3m", "cell": {"a": 6.997, "c": 16.908}, "sites": [["Na", "3a", 0, 0, 0], ["Na", "9e", 0.5, 0, 0], ["Ca", "3b", 0, 0, 0.5], ["U", "9d", 0.5, 0, 0.5], ["N", "6c", 0, 0, 0.2303], ["N", "18h", 0.149, 0.851, 0.1066]]}}, "values": {"formation_energy_eV_per_atom": -1.178, "energy_above_hull_meV_per_atom": 0, "cohesive_energy_eV_per_atom": 5.0, "band_gap_eV": 1.33, "density_g_per_cm3": 6.8, "volume_Å3_per_atom": 14.62, "magnetic_order": "none", "formation_energy_with_spin_orbit_eV_per_atom": -1.217, "band_gap_with_spin_orbit_eV": 1.14, "dimensions_of_bonding": 3, "is_polar": false, "nearest_neighbours_Å": {"U–N": 2.16, "Ca–N": 2.44, "Na–N": 2.52}, "neighbours": {"Na1": "6 N at 2.52 Å [NaN₆ octahedron, angles 76 to 104°]", "Na2": "6 N (2 at 2.64 and 4 at 2.77 Å) [NaN₆ octahedron, angles 80 to 100°]", "Ca": "6 N at 2.44 Å", "U": "6 N (4 at 2.16 and 2 at 2.28 Å), 6 Na at 3.44 Å, 2 Ca at 3.48 Å and 4 U at 3.48 Å [UN₆ octahedron, angles 77 to 103°]", "N1": "3 U at 2.28 Å and 3 Na at 2.64 Å", "N2": "2 U at 2.16 Å (107° apart), 1 Ca at 2.44 Å and 3 Na (1 at 2.52 and 2 at 2.77 Å)"}, "shortest_distances_of_other_pairs_Å": {"Na–Ca": 3.44, "Na–Na": 3.48}, "lowest_mixture_of_other_formulas": [{"formula": "NaUN2", "space_group": "R-3m", "share_of_atoms": 0.667, "formation_energy_eV_per_atom": -1.274, "structure_is_from": "Alexandria"}, {"formula": "Ca3UN4", "space_group": "P2/c", "share_of_atoms": 0.167, "formation_energy_eV_per_atom": -1.511, "structure_is_by_analogy": true}, {"formula": "NaN2", "space_group": "P4/mmm", "share_of_atoms": 0.125, "formation_energy_eV_per_atom": -0.142, "structure_is_from": "OQMD"}, {"formula": "Na", "share_of_atoms": 0.042}], "energy_above_that_mixture_meV_per_atom": -59}, "notes_on_the_results": {"notes": ["Through its 6 N, Na1 shares edges with 6 Na and 6 U, and corners with 6 Ca. Through its 6 N, Na2 shares edges with 6 Na, 2 Ca and 4 U, and corners with 6 U. Through its 6 N, Ca shares edges with 6 Na and 6 U, and corners with 6 Na. Through its 6 N, U shares edges with 6 Na, 2 Ca and 4 U, and corners with 6 Na.", "The relaxed crystal is itself among the listed phases, one from Alexandria.", "No moments survive from a start with parallel spins.", "Whether the band gap is direct is left open, since the calculated cell is nearly 4 copies of a smaller one, whose bands it folds together."]}, "run_times": {"relaxation_and_ground_state": ["The learned potential PET-OMat, first guess at the structure, which DFT may not use (16 atoms): 10 s on 4 vCPUs (AMD EPYC).", "r²SCAN single point, 3 runs (16 atoms): from 8 s (3×3×3 k-mesh) to 22 s (243 k-points) on 4 vCPUs, summing to 44 s.", "r²SCAN relaxation (16 atoms, 50 k-points, 7 steps): 48 s on 4 vCPUs (AMD EPYC).", "r²SCAN single point with band energies, 2 runs (16 atoms, 50 k-points): 12 s (bands at 19 k-points) and 20 s (bands at 34 k-points) on 4 vCPUs.", "r²SCAN+SOC single point with band energies, 2 runs (16 atoms, 3×3×3 k-mesh): 8 s (with a search for the band edges over many further k-points) and 15 s (bands at 11 k-points) on 16 vCPUs.", "Together these used 15 vCPU-minutes."]}}